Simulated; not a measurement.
{"material": "P4₂/nmc ZrO₂(101) on graphene", "what": "A dielectric film's permittivity, and the inverse capacitance of its ideal interface, calculated in r²SCAN+rVV10", "check_against_measurements": "The interface capacitance from this method failed its check against measurements, so it is only an ideal, abrupt interface's and shouldn't be taken for a real device's. On six measured capacitors it did worse than guessing, being about 60 m²/F too low for two of amorphous Al₂O₃, for which sapphire stood in, and from 7 too low to 9 too high for the others. The permittivities were far better than guessing, but also missed the bars that were set beforehand: the static one through a few crystals with soft modes, and the electronic one narrowly.", "cell": {"method": "Both lattices are from r²SCAN+rVV10 in VASP, and the channel is strained to fit the film. This is the pair's smallest fit, whose faces needn't be those that would grow. The learned potential PET-MAD, with D3's dispersion, relaxed 32 placings and chose the endings and how the two lie, on a thicker channel that was then cut to one layer. r²SCAN+rVV10 in our DFT code then relaxed the stack to 0.01 eV/Å, within any symmetry that it nearly had, and with the channel's furthest plane of atoms held where that potential left it. The DFT runs have no spin. It wasn't searched for unstable modes, and nothing tests whether the two would react.", "film": {"bulk_lattice_lengths_A": [3.596, 3.596, 5.201], "atoms": 96, "thickness_between_outer_atoms_A": 22.3, "plane_at_the_interface_before_relaxing": "4 O"}, "channel": {"bulk_lattice_lengths_A": [2.456, 2.456, 6.64], "atoms": 18, "thickness_between_outer_atoms_A": 0.0, "plane_at_the_interface_before_relaxing": "18 C", "strain_in_the_plane": "−0.9% and −2.4%"}, "shortest_distance_across": "2.99 Å, from the channel's C to the film's O"}, "warnings": ["The film meets the channel with a bare cut of its crystal, whose atoms lack neighbours. A real, passivated face may lie further off, and each Å of vacuum adds 11.3 m²/F."], "definitions": "The permittivity is along the film's normal. For a film of thickness t, 1/C per area is t/(ε ε₀) plus this one interface's inverse capacitance, and a capacitor's other interface adds its own. t counts from where the film would begin if all its atoms had the density of its middle, and each Å by which that plane is moved into the film adds 11.29/ε m²/F. A negative value only means that the film acts thinner than t. The added oxide thickness is the same quantity in Å of SiO₂. The channel's quantum capacitance is left out, and is a further term in series, which can be far larger. Here t counts from 2.30 Å above the channel's highest atom. Our DFT code's own output counts t from the input's dielectric_boundary, midway between the two sides, so it prints another value.", "with_relaxed_ions": {"method": "r²SCAN+rVV10, on 6×6 k-points with 0.026 eV of Fermi–Dirac smearing. A charged sheet over the film draws in 3×10¹² electrons per cm², and the values come from a straight line through the potential's change in the film. The ions relax in its field, at 0 K, with the film free along its normal and in shear but clamped in its plane. Constant forces cancel those that the first relaxation left.", "program": "Our DFT code (PAW, 500 eV)", "known_error": "The permittivity was a median of 4% from measurements at room temperature, on 39 crystals, but four of the five measured above 30 came out 18 to 110% too high. The inverse capacitance failed its check, and in trials on about 40 stacks a thicker film, a tighter relaxation or an electrode's finer k-mesh moved it by up to 0.8 m²/F, but for one that then fell into another structure.", "warnings": ["Some of these results are doubtful; see the notes after them."], "why_null": "The film is too thin or uneven for one permittivity, which varies by 4% in its middle.", "errors_from_the_lines_bend_and_any_leak_alone": {"permittivity": 2.0, "inverse_capacitance_m2_per_F": 0.1}, "static_permittivity": null, "inverse_interface_capacitance_m2_per_F": 10.7, "added_oxide_thickness_A": 3.7, "notes_on_the_results": {"warnings": ["The gate stack's results may be inaccurate because the permittivity varies by 4.2% near the middle of the film. Use a thicker film of one material.", "So high a permittivity rests on a soft mode, and is very sensitive to the lattice and the temperature."]}}, "with_frozen_ions": {"method": "r²SCAN+rVV10, on 6×6 k-points with 0.026 eV of Fermi–Dirac smearing. A charged sheet over the film draws in 3×10¹² electrons per cm², and the values come from a straight line through the potential's change in the film. The ions are frozen.", "program": "Our DFT code (PAW, 500 eV)", "known_error": "The permittivity was 5% too high on average, against 36 measured crystals. This inverse capacitance wasn't compared with measurements. A k-mesh twice as fine moved it by up to 0.3 m²/F on ten electrodes. VASP repeated it within 0.5 on five of the six stacks that had a value in both codes.", "errors_from_the_lines_bend_and_any_leak_alone": {"permittivity": 0.004, "inverse_capacitance_m2_per_F": 0.02}, "electronic_permittivity": 5.11, "inverse_interface_capacitance_m2_per_F": 11.9, "added_oxide_thickness_A": 4.1}, "bulk_crystal": {"method": "The dielectric response of the film's bulk crystal in r²SCAN+rVV10, along the film's normal, at 0 K and in a fixed cell", "program": "our DFT code", "known_error": "Against measurements, the electronic value was 5% too high on average (41 crystals). The static one was a median of 5% off (43), but up to 60% too high where a mode is soft, and over three times too high in rutile.", "warnings": ["Some of these results are doubtful; see the notes after them."], "pressure_at_this_lattice_GPa": -0.3, "static_permittivity": 49.9, "electronic_permittivity": 5.11, "notes_on_the_results": {"warnings": ["The static dielectric tensor may be off by 0.1% because a polar mode is soft. Rerun with .accuracy('high') and without any SCF tolerance, then compare the two tensors."]}}, "structure": {"about": "As relaxed above. The first 96 atoms are the film's.", "cell_in_the_plane_A": [[-7.192, 0.0], [-3.596, -6.323]], "symbols": "O O Zr Zr O O O O Zr Zr O O O O Zr Zr O O O O Zr Zr O O O O Zr Zr O O O O Zr Zr O O O O Zr Zr O O O O Zr Zr O O O O Zr Zr O O O O Zr Zr O O O O Zr Zr O O O O Zr Zr O O O O Zr Zr O O O O Zr Zr O O O O Zr Zr O O O O Zr Zr O O C C C C C C C C C C C C C C C C C C", "positions_A": "-5.39 -2.46 31.28; -7.16 -5.95 31.08; -7.14 -3.64 30.34; -5.37 -0.58 30.46; -5.36 -4.53 29.78; -7.17 -1.77 29.53; -5.37 -0.36 28.37; -7.15 -3.90 28.12; -7.16 -1.60 27.47; -5.36 -4.80 27.53; -5.36 -2.47 26.89; -7.16 -6.03 26.62; -5.36 -4.60 25.43; -7.16 -1.85 25.14; -7.16 -5.87 24.54; -5.36 -2.72 24.56; -5.36 -0.40 23.96; -7.16 -3.99 23.67; -5.36 -2.54 22.49; -7.16 -6.13 22.19; -7.16 -3.82 21.59; -5.36 -0.67 21.61; -5.36 -4.68 21.01; -7.16 -1.94 20.71; -5.36 -0.49 19.53; -7.16 -4.08 19.24; -7.16 -1.77 18.64; -5.36 -4.94 18.65; -5.36 -2.63 18.06; -7.16 0.11 17.76; -5.36 -4.77 16.58; -7.16 -2.04 16.29; -7.16 -6.04 15.69; -5.36 -2.89 15.71; -5.36 -0.59 15.11; -7.16 -4.16 14.81; -5.36 -2.74 13.62; -7.16 0.04 13.35; -7.16 -3.96 12.72; -5.36 -0.84 12.78; -5.36 -4.86 12.12; -7.16 -2.08 11.87; -5.36 -0.67 10.72; -7.16 -4.22 10.47; -7.16 -1.86 9.79; -5.37 -5.12 9.91; -5.36 -2.81 9.18; -7.16 0.02 8.98; -1.79 -2.46 31.28; -3.56 -5.95 31.08; -3.54 -3.64 30.34; -1.77 -0.58 30.46; -8.95 -4.53 29.78; -3.58 -1.77 29.53; -1.77 -0.36 28.37; -3.56 -3.90 28.12; -3.56 -1.60 27.47; -8.95 -4.80 27.53; -1.77 -2.47 26.89; -3.57 -6.03 26.62; -8.96 -4.60 25.43; -3.56 -1.85 25.14; -3.56 -5.87 24.54; -1.77 -2.72 24.56; -1.77 -0.40 23.95; -3.57 -3.99 23.67; -1.77 -2.54 22.49; -3.56 -6.13 22.19; -3.56 -3.82 21.59; -1.77 -0.67 21.61; -8.96 -4.68 21.01; -3.56 -1.94 20.71; -1.77 -0.49 19.53; -3.56 -4.08 19.24; -3.56 -1.77 18.64; -8.96 -4.94 18.65; -1.77 -2.63 18.06; -3.56 0.11 17.76; -8.96 -4.77 16.58; -3.56 -2.04 16.29; -3.56 -6.04 15.69; -1.77 -2.89 15.71; -1.77 -0.59 15.11; -3.56 -4.16 14.81; -1.77 -2.74 13.62; -3.57 0.04 13.35; -3.57 -3.96 12.72; -1.77 -0.84 12.78; -8.96 -4.86 12.12; -3.56 -2.08 11.88; -1.76 -0.67 10.72; -3.57 -4.23 10.47; -3.56 -1.86 9.79; -8.96 -5.11 9.91; -1.77 -2.81 9.18; -3.56 0.02 8.98; -8.38 -5.42 6.01; -8.38 -4.02 6.02; -3.59 -5.42 6.01; -3.59 -4.02 6.01; -5.98 -5.42 6.01; -5.98 -4.02 6.02; -7.18 -3.32 6.02; -7.18 -1.91 6.02; -2.39 -3.32 6.02; -2.39 -1.91 6.01; -4.79 -3.32 6.02; -4.79 -1.91 6.01; -5.98 -1.21 6.01; -9.58 -6.13 6.01; -1.19 -1.21 6.01; -4.78 -6.13 6.01; -3.59 -1.21 6.01; -7.18 -6.13 6.00"}, "run_times": ["structure search with the learned potential PET-MAD and D3 (168 atoms): 1,098 s on 16 vCPUs (AMD EPYC).", "r²SCAN+rVV10 relaxation of the stack in our DFT code (114 atoms): 1,245 s on 16 vCPUs (AMD EPYC).", "r²SCAN+rVV10 gating of the stack with frozen ions in our DFT code (114 atoms): 441 s on 32 vCPUs (AMD EPYC).", "r²SCAN+rVV10 gating of the stack with relaxed ions in our DFT code (114 atoms): 5,254 s on 60 vCPUs (Intel Xeon).", "r²SCAN+rVV10 dielectric response of the bulk crystal in our DFT code (6 atoms): 16 s on 16 vCPUs (AMD EPYC)."]}